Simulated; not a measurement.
{"formula": "FrAuI3", "space_group": "I4/mmm", "property": "Mössbauer parameters", "of": {"nucleus": "197Au"}, "method": {"name": "r²SCAN+rVV10", "program": "dft", "known_error": "Those of linear gold(I) were 11 to 38% too small, and those of square-planar gold(III) up to 1.9 mm/s off, most of all where the measured one is near zero."}, "notes": ["Spin–orbit coupling is left out, which can move the gradients at and beside Au and I. In our tests it moved some heavy elements' by next to nothing, and Bi's in Bi₂Se₃ by over half.", "The remaining notes are on the crystal's structure and ground state.", "Nearly all the compounds of Fr from which the hull is built are copies of like elements' compounds, so a missing competing phase is likelier than usual."], "caution": "The crystal's structure or ground state is in some doubt; see the notes after the results.", "values": {"sites": {"Au1": {"isomer_shift_mm_per_s": null, "quadrupole_splitting_mm_per_s": -3.41, "Vzz_1e21_V_per_m2": -32.2, "asymmetry": 0, "Vzz_axis": "along c (towards a neighbouring I)"}, "Au2": {"isomer_shift_mm_per_s": null, "quadrupole_splitting_mm_per_s": 1.17, "Vzz_1e21_V_per_m2": 11.0, "asymmetry": 0, "Vzz_axis": "along c"}}}, "structure": {"cell": {"a": 8.248, "c": 12.048}, "sites": [["Fr", "4d", 0, 0.5, 0.25], ["Au", "2a", 0, 0, 0], ["Au", "2b", 0, 0, 0.5], ["I", "4e", 0, 0, 0.2171], ["I", "8h", 0.2698, 0.2698, 0]], "relaxed_in": "r²SCAN+rVV10", "starting_structure": "a guess, made by putting other elements into another crystal's structure, with its cell estimated from like compounds, by learned potentials and a fit to DFT's volumes"}, "ground_state": {"method": "r²SCAN+rVV10", "program": "dft", "energy_above_hull_meV_per_atom": 0, "magnetic_order": "none"}, "notes_on_the_results": {"notes": ["The parameters are for atoms at rest. Velocities are for the γ ray of 77.3 keV. The splitting has the sign of eQVzz, for the ground level's tabulated quadrupole moment Q of +547 mb (Stone, IAEA, INDC(NDS)-0833, 2021). A site's number counts its element's sites in the structure's order.", "At Au1 the isomer shift comes out as +0.59 mm/s.", "At Au2 the isomer shift comes out as +0.70 mm/s.", "By Löwdin's projections in the DFT code, Au1's d orbitals hold 9.69 electrons, and dxy + dx²−y² − (dxz + dyz)/2 − dz² is +0.16, with z along the axis of Vzz; Au2's d orbitals hold 9.56 electrons, and dxy + dx²−y² − (dxz + dyz)/2 − dz² is −0.31, with z along the axis of Vzz. These counts move charge from anions to cations, so they compare only between sites with like neighbours, and to about 0.03 electron. A positive imbalance makes Vzz more positive, but uneven p orbitals, which aren't counted, often outweigh it.", "The isomer shift is against a source in Pt, from the density at the nucleus by a straight line that is fitted to the measured shifts of 12 sites. It misses those by nearly a fifth of their range, so the shift isn't given as a value.", "The remaining notes are on the crystal's structure and ground state.", "In our tests on compounds of Rh, Ir, Pd, Pt or Au with oxygen or a halogen, so narrow a gap in r²SCAN+rVV10 was typically 45 to 65% narrower than HSE06's, which may itself be too wide."]}, "run_times": {"this_property": ["r²SCAN+rVV10 single point with electric field gradients (10 atoms, 5×5×5 k-mesh): 13 s on 4 vCPUs (Intel Xeon).", "r²SCAN+rVV10 single point (10 atoms, 5×5×5 k-mesh): 60 s on 4 vCPUs (Intel Xeon).", "Together these used 4.9 vCPU-minutes."]}}